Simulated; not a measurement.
{"formula": "Na2MnTe2", "space_group": "Ibam", "property": "lattice thermal conductivity", "of": {"temperature_K": 600}, "method": {"name": "the phonons' Boltzmann equation with three-phonon, four-phonon and isotope scattering but none by spins, and wave-like tunnelling between branches, on forces from r²SCAN+rVV10", "program": "The DFT code, phono3py 4.13 and FourPhonon 1.3, with our own scripts for the force constants", "known_error": "In our tests near 300 K, some in PBEsol, crystals that were too anharmonic for this method or had imaginary modes came out at 0.3 to 4 times the measured value."}, "notes": ["The crystal is taken as perfectly ordered, and any mixing of its elements on one kind of site, as in a solid solution, would usually lower the conductivity, and greatly if their masses differ widely.", "Wavevectors q are in the reciprocal axes of the conventional cell. After ≡ comes the shortest equivalent one.", "The values leave out spin–orbit coupling.", "The remaining notes are on the crystal's structure and ground state.", "Without a U, the gap in r²SCAN+rVV10 of a compound with moments on an open d shell can be several times too narrow.", "r²SCAN+rVV10 can choose the wrong magnetic order, or give one to a crystal that really has none."], "caution": "Some of these results are doubtful; see the notes after them.", "structure": {"cell": {"a": 7.104, "b": 12.727, "c": 6.343}, "sites": [["Na", "8j", 0.1639, 0.3643, 0], ["Mn", "4a", 0, 0, 0.25], ["Te", "8j", 0.2217, 0.1197, 0]], "relaxed_in": "r²SCAN+rVV10", "starting_structure": "a calculated one from the Alexandria database"}, "values": {"conductivity_W_per_m_K": null}, "ground_state": {"method": "r²SCAN+rVV10", "program": "dft", "energy_above_hull_meV_per_atom": 0, "magnetic_order": "antiferromagnetic"}, "notes_on_the_results": {"notes": ["The conductivity isn't settled, since in displacements as large as thermal motion's at 600 K the cubic forces are 35.8% of the harmonic ones, and we trust force constants of the lattice at rest only up to 30%. The fitted force constants give no imaginary phonon.", "Its phonons' widths are on average 10.3% of their frequencies, where we trust this perturbation theory only up to 8%. Without four-phonon scattering, whose calculated rates are unsure once they are so high, the mean width would be 4.7%. The solution itself came to 0.65 W/(m K), as a mean over directions. That and the figures below may be far off, and count as no values. In our tests, crystals that were too anharmonic mostly came out at 0.4 to 0.9 times their measured conductivities, but CuI at 4 times. The force constants were fitted to the forces in 64 randomly displaced supercells, with Born charges found by perturbation theory with PBEsol+U, on the crystal as relaxed in that, with a U of 3.9 eV on Mn.", "By direction, the solution came to 0.73 W/(m K) along a, 0.45 along b and 0.75 along c.", "The forces are those of the antiferromagnetic state that was calculated, at 0 K. Its spins then have less symmetry than the crystal, so the fit averages the force constants over their domains, and misses the harmonic forces by 0.5%. Heat that the spins carry is left out, and so is their scattering of phonons. That scattering would lower the lattice's part, above all where the spins are disordered. In our test at 300 K, MnF₂, MnO and MnTe, and NiO and Fe₂O₃ with a U, came out at 0.7 to 1.4 times their measured conductivities, but Cr₂O₃ at 3.4 times.", "The heat capacity is 1.43 MJ/(m³ K). In displacements as large as classical thermal motion's, the cubic forces are 36% of the harmonic ones. The strongest bonds set that figure, which says little of a loosely held atom. Over all the modes, most of which carry little heat, the phonons' widths are on average 10.3% of their frequencies, and would be 4.7% without four-phonon scattering. Four-phonon collisions make 27% of the scattering of those that carry the heat.", "Half of the heat is carried by phonons below 26 cm⁻¹, and nine tenths below 61, in a spectrum that reaches 221. Half is carried by free paths of over 11 nm, in modes that hold 0.71% of the heat capacity. Half is carried by phonons that are faster than 1.4 km/s, and half by those that live longer than 6.8 ps. These medians follow whichever modes still carry the heat, so more scattering can raise them.", "By frequency, in steps of 10 cm⁻¹ from zero, the shares of the heat are 12, 25, 23, 15, 9, 6, 3, 2, 0 and 0%, with 5% above 100. By branch, counted from the lowest at each wavevector, the first 6 carry 25, 29, 26, 5, 3 and 3%, and the other 24 together 10%.", "These are the 8 modes with the largest shares of the heat on this mesh of 990 wavevectors, each with its number of equivalent wavevectors, its frequency, speed and lifetime, and their joint share: branch 2 at q = (0, 1/5, 0), ×2, 8 cm⁻¹, 1.4 km/s, 180 ps, 4.1%; branch 3 at q = (1/9, 1/5, 1/11), ×8, 26 cm⁻¹, 2.8 km/s, 12 ps, 2.9%; branch 2 at q = (1/9, 1/5, 0), ×4, 13 cm⁻¹, 1.7 km/s, 50 ps, 2.7%; branch 3 at q = (1/9, 0, 0), ×2, 15 cm⁻¹, 2.8 km/s, 31 ps, 2.6%; branch 2 at q = (1/9, 0, 0), ×2, 10 cm⁻¹, 1.9 km/s, 66 ps, 2.5%; branch 1 at q = (0, 1/5, 0), ×2, 7 cm⁻¹, 1.3 km/s, 120 ps, 2.2%; branch 3 at q = (0, 1/5, 1/11), ×4, 21 cm⁻¹, 2.8 km/s, 16 ps, 2.1%; branch 2 at q = (0, 0, 1/11), ×2, 9 cm⁻¹, 1.9 km/s, 57 ps, 2.0%. The modes nearest Γ also stand for the longer waves that the mesh misses, so their shares, and those of the lowest frequencies, depend on the mesh. The four-phonon rates are sampled at random, so the lifetime and share of a mode that is scattered mostly that way can be far off.", "It would be 35% higher without four-phonon scattering, the same with one isotope of each element, and 1% lower by relaxation times, which treat every collision as resisting the flow. Tunnelling between modes gives 20% of it, or 0.13 W/(m K), which is left out of the shares of the heat above. Our own correction for the longest sound waves, which phono3py's mesh samples poorly, gives 11% of the conductivity. In grains of 100 nm, whose walls scatter every phonon, it is 0.53 W/(m K), or 82% as much. That includes 0.13 W/(m K) of tunnelling, which was calculated again with the walls' scattering added to the modes' widths. Of the heat in those grains, tunnelling aside, half is carried below 31 cm⁻¹ and nine tenths below 68, and the lowest three branches carry 74%. With tunnelling, the conductivity within such a grain is 0.60 W/(m K) along a, 0.34 along b and 0.65 along c. Tunnelling isn't calculated again for the mean values without four-phonon scattering and with one isotope of each element, but is held at 0.13 W/(m K).", "By the fitted force constants, the lowest optical mode at Γ is 54 cm⁻¹, with 96% of its kinetic energy on Te; and the lowest mode of the waves that double the cell, at the zone-boundary point q = (0, 0, 1) ≡ (0, 1, 0), is 23 cm⁻¹, moving the atoms mostly along a, with 73% of its kinetic energy on Te, 16% on Mn and 11% on Na. Under 40 cm⁻¹ the fit can be off by tens of cm⁻¹, and can hide a weak instability. A mode can be low because its atoms are heavy, so these shares needn't show which atom is held most loosely.", "At 600 K its phonons are strongly damped. Heat then also shifts their frequencies, which is left out, and can change the value by a third or more.", "A separate calculation of its harmonic spectrum, by frozen waves, found no imaginary mode at its own wavevectors."]}, "run_times": {"this_property": ["Drawing of randomly displaced supercells: 1 s on 4 vCPUs (Intel Xeon).", "r²SCAN+rVV10 single point, 68 runs (spin-polarised): from 18 s (60 atoms, 4 k-points) to 3.6 min (100 atoms, 4 k-points) on 16 vCPUs, summing to 1.7 h.", "PBEsol+U single point (20 atoms, 25 k-points, spin-polarised): 23 s on 4 vCPUs (Intel Xeon).", "PBEsol+U single point (20 atoms, 81 k-points, spin-polarised): 30 s on 16 vCPUs (Intel Xeon).", "PBEsol+U relaxation (20 atoms, 25 k-points, spin-polarised, 5 steps): 18 s on 16 vCPUs (AMD EPYC).", "PBEsol+U single point with band energies, 3 runs (20 atoms, 81 k-points, spin-polarised): from 17 s (bands at 30 k-points) to 29 s (bands at 28 k-points) on 16 vCPUs, summing to 72 s.", "PBEsol+U DFPT permittivity and Born charges with their ground state (20 atoms, 30 k-points, further k-points of its own for the field's response, spin-polarised): 67 s on 16 vCPUs (Intel Xeon).", "phono3py and FourPhonon, phonon Boltzmann transport with three-phonon scattering and randomly sampled four-phonon processes, after a fit of force constants to given forces (10 atoms, 990 three-phonon q-points): 4.9 min on 16 vCPUs (AMD EPYC).", "Together these used 29 vCPU-hours."]}}